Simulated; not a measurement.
{"formula": "Hg2SnSiP4", "space_group": "I-4", "property": "refractive index and optical absorption", "method": {"name": "r²SCAN by independent particles, moved to HSE06's gap, without excitons, local fields, phonons or spin–orbit coupling", "program": "dft", "known_error": "In our tests on 54 crystals with direct gaps over 1.2 eV, it missed the refractive index measured below the gap by 3% on average, while Abbe numbers were about a quarter too high, and absorption near the edge was often only half the measured."}, "notes": ["If p, d or f levels of Hg form a band edge, spin–orbit coupling mixes them, which can shrink the spread between polarisations.", "The onsets share the error of HSE06's gap. In our tests on 150 semiconductors to which it gave 1 to 4 eV, HSE06 missed the measured gap by 0.3 eV on average, and was up to about 1 eV too narrow in ionic ones."], "caution": "Some of these results are doubtful; see the notes after them.", "structure": {"cell": {"a": 5.782, "c": 11.119}, "sites": [["Hg", "2a", 0, 0, 0], ["Hg", "2c", 0, 0.5, 0.25], ["Sn", "2b", 0, 0, 0.5], ["Si", "2d", 0, 0.5, 0.75], ["P", "8g", 0.225, 0.2711, 0.6338]], "relaxed_in": "r²SCAN", "starting_structure": "a calculated one from the Open Quantum Materials Database"}, "values": {"refractive_index_at_long_wavelengths": 3.46, "electronic_permittivity": 12.0, "refractive_index_at_589_nm": 4.37, "refractive_index_at_589_nm_by_polarisation": {"across c": 4.36, "along c": 4.39}, "birefringence_at_long_wavelengths": 0.037, "birefringence_at_589_nm": 0.027, "abbe_number": null, "onset_of_direct_absorption_at_1_per_μm_eV": 1.3, "onset_above_band_gap_eV": 0.13, "onset_of_direct_absorption_at_10_per_μm_eV": 2.18, "direct_absorption_at_589_nm_per_μm": 8.3, "efficiency_of_an_ideal_solar_cell_0.5_μm_thick_by_direct_absorption_percent": 29.2}, "ground_state": {"method": "r²SCAN", "program": "dft", "energy_above_hull_meV_per_atom": 16, "magnetic_order": "none"}, "notes_on_the_results": {"notes": ["Every transition is moved up by 0.39 eV, which makes the least direct gap 1.17 eV, as in HSE06. That is also its band gap.", "The transition across r²SCAN's least direct gap, at Γ, is allowed: its Kane energy 2|p|²/m is 3.63 eV, as a mean over polarisations (0.00 across c and 11 along c). Another strong transition lies only 0.11 eV higher, and isn't counted.", "Some polarisation reaches 1 per μm at 1.21 eV, and at 1.32 eV all of them do, a spread of 0.11 eV. By axis, it is first reached at 1.32 eV across c and 1.21 eV along c.", "Up to 8 eV, the mean ε₂, smoothed, has peaks of 15 at 2.6 eV and 15 at 4.5 eV.", "Light of 589 nm lies above the direct gap, so the index there is the real part of a complex one, which we haven't tested and which can change fast with the wavelength. The mean index rises by 0.2975 from 656 to 486 nm, for an Abbe number of 11.3, which doesn't count, since the crystal absorbs at or near those wavelengths.", "Sunlight (AM1.5G) offers 41.3 mA/cm² above the band gap of 1.17 eV, of which a film 500 nm thick on a mirror, with no reflection at its front, absorbs 36.1. With only the radiative loss of a perfect absorber with that gap, a film's efficiency would be 29.2%.", "The remaining notes are on the crystal's structure and ground state.", "Without spin–orbit coupling, a narrow gap in r²SCAN of a compound of Sb, Te, Hg or Tl can be too wide as well as too narrow."]}, "run_times": {"this_property": ["HSE06 single point with band energies (8 atoms, 75 k-points, bands at 2 k-points): 27 s on 16 vCPUs (AMD EPYC).", "r²SCAN single point with independent-particle optics, 2 runs (8 atoms, 6×6×6 k-mesh): 12 s (1 k-point for the optics, 13 empty bands) and 1.7 min (35 empty bands) on 4 vCPUs (AMD EPYC).", "Together these used 15 vCPU-minutes."]}}